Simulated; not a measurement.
{"formula": "LaInO3", "space_group": "Imma", "property": "band gap under pressure", "method": {"name": "r²SCAN, from cells of slightly less and more volume with the shape and atoms relaxed, at 0 K", "program": "dft", "known_error": "In our tests of r²SCAN on nine mostly stiff crystals without moments, the gap's dE/d ln V was on average 1.0 eV from the measured one and its dE/dP 7 meV per GPa, though a soft crystal's error per GPa can be many times that."}, "notes": ["The remaining notes are on the crystal's structure and ground state.", "The gap in r²SCAN is typically 20 to 30% too narrow, by our tests."], "structure": {"cell": {"a": 5.817, "b": 8.357, "c": 5.814}, "sites": [["La", "4e", 0, 0.25, 0.4788], ["In", "4a", 0, 0, 0], ["O", "4e", 0, 0.25, 0.8807], ["O", "8g", 0.25, 0.0697, 0.25]], "relaxed_in": "r²SCAN", "starting_structure": "a calculated one from the Alexandria database"}, "values": {"gap_slope_with_pressure_meV_per_GPa": 52.2, "gap_slope_with_log_volume_eV": -7.75, "least_direct_gap_slope_with_log_volume_eV": -6.24, "hydrostatic_bulk_modulus_GPa": 148}, "ground_state": {"method": "r²SCAN", "program": "dft", "energy_above_hull_meV_per_atom": 31, "band_gap_eV": 3.38, "magnetic_order": "none"}, "notes_on_the_results": {"notes": ["With 2% less and more volume (steps of 0.02 in ln V), and the shape and atoms relaxed, the pressure changes by +3.11 and −2.83 GPa, which is a bulk modulus of 148 GPa. Each 1% of volume changes a by 0.36%, b by 0.49% and c by 0.15%.", "The r²SCAN gap changes by +153 meV when squeezed and by −157 meV when stretched, so dE/d ln V is −7.75 eV and dE/dP is 52.2 meV per GPa.", "The least direct gap changes by +125 meV when squeezed and by −124 meV when stretched, so its dE/d ln V is −6.24 eV and its dE/dP is 42.1 meV per GPa.", "The remaining notes are on the crystal's structure and ground state.", "The crystal lies 31 meV per atom above another structure of this formula, a measured one (COD 2013696) in space group Pnma."]}, "run_times": {"this_property": ["r²SCAN relaxation in a fixed cell, 6 runs (10 atoms, 300 k-points): from 7 s (1 step) to 13 s (4 steps) on 16 vCPUs (AMD EPYC), summing to 57 s.", "r²SCAN single point with band energies, 3 runs (10 atoms, 72 k-points, bands at 55 k-points): 8 to 9 s each on 4 vCPUs (AMD EPYC), summing to 25 s.", "Together these used 17 vCPU-minutes."]}}